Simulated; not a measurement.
{"formula": "La2Mg16Rh", "space_group": "R3m", "property": "orbital make-up of the electronic states", "method": {"name": "r²SCAN, with Löwdin's projections of the states", "program": "our DFT code", "known_error": "In our tests on 61 crystals, our DFT code and VASP agreed within 0.05 eV on a centre and 1 point on a share nine times in ten, but another choice of orbitals often changes a share by 10 to 60% of itself, and typically moves a centre by 0.1 eV, or by 0.3 for an early metal's d and 0.7 for a metal's p."}, "notes": ["Our DFT code projects the states on free atoms' orbitals, made orthogonal by Löwdin's method, and our own script averages over energy, so counts and shares are approximate.", "A shell's centre is the mean energy of the middle 80% of its filled states, over all its element's atoms, and its marks are the means around their 10% and 90% points. Its count includes its share of the bonds, so a formally empty shell has one too.", "Energies are from the Fermi level, and states are counted down to −12 eV, or −17 for La 5d. A shell may have gaps between its marks, so its centre is a mean and needn't be a level. Weight in a distant band can pull a mark far out, and the centre too.", "Densities of states are of both spins, and are converged to about 5%, except beside narrow peaks and in dips. Those at the Fermi level are averaged over about 0.1 eV, so beside a steep edge they take in its tail.", "The d shell of La is wide enough to take in part of the neighbours' states, so its weight in the filled states and at the Fermi level can be too high.", "The f shell of La is empty in the free atom, so its count is mixed in from other states, and its weight in the filled states and at the Fermi level depends much on the projection."], "caution": "Some of these results are doubtful; see the notes after them.", "values": {"filled_shells": {"La 5d": {"electrons_per_atom": 2.9, "centre_eV": -1.26, "lower_mark_eV": -3.4, "upper_mark_eV": -0.2}, "La 4f": {"electrons_per_atom": 0.1, "centre_eV": -1.0, "lower_mark_eV": -2.5, "upper_mark_eV": -0.1}, "Rh 4d": {"electrons_per_atom": 8.8, "centre_eV": -1.79, "lower_mark_eV": -2.7, "upper_mark_eV": -0.9}}, "states_at_the_fermi_level_per_eV_per_atom": 0.55, "mean_states_per_eV_per_atom_in_ranges_from_the_fermi_level": {"−1.5 to 0 eV": 0.58, "−0.3 to 0 eV": 0.53, "0 to 0.3 eV": 0.48, "0 to 1.5 eV": 0.5}, "shares_at_the_fermi_level_percent": {"La 5d": 30, "Rh 4d": 5, "La 4f": 2, "the rest": 62}, "states_at_the_fermi_level_per_eV_per_atom_of_its_element": {"La 5d": 1.56, "La 4f": 0.11, "Rh 4d": 0.56}}, "structure": {"cell": {"a": 10.249, "c": 14.94}, "sites": [["La", "3a", 0, 0, 0], ["La", "3a", 0, 0, 0.3501], ["Mg", "3a", 0, 0, 0.6117], ["Mg", "9b", 0.1645, 0.8355, 0.1697], ["Mg", "9b", 0.1638, 0.8362, 0.863], ["Mg", "9b", 0.1742, 0.8258, 0.5166], ["Mg", "18c", 0.0392, 0.3725, 0.3519], ["Rh", "3a", 0, 0, 0.8008]], "relaxed_in": "r²SCAN", "starting_structure": "a calculated one from the Alexandria database"}, "ground_state": {"method": "r²SCAN", "program": "our DFT code", "energy_above_hull_meV_per_atom": 63, "magnetic_order": "none"}, "notes_on_the_results": {"notes": ["Within 1.5 eV of the Fermi level the density of states, per eV and atom and averaged over about 0.1 eV, is highest (1.47) at the upper end of that range. Within 1.5 eV of the Fermi level it is lowest (0.33) at +0.40 eV.", "The rest of the states lies in shells that aren't named, such as most elements' outer s, or in no orbital, as between the atoms. At the Fermi level it is so large that the named shells are a poor description. Most metals' empty p shells aren't projected on, so their neighbours' counts and shares take in part of that weight."]}, "run_times": {"this_property": ["Our DFT code, r²SCAN single point with density of states (19 atoms, 5×5×5 k-mesh, 9×9×9 k-mesh for the density of states): 54 s on 16 vCPUs (AMD EPYC)."]}}